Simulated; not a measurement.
{"formula": "C4H8Cd3N6O10S2", "space_group": "P2_1/c", "property": "orbital make-up of the electronic states", "method": {"name": "r²SCAN+rVV10, with Löwdin's projections of the states", "program": "our DFT code", "known_error": "In our tests on 61 crystals, our DFT code and VASP agreed within 0.05 eV on a centre and 1 point on a share nine times in ten, but another choice of orbitals often changes a share by 10 to 60% of itself, and typically moves a centre by 0.1 eV, or by 0.3 for an early metal's d and 0.7 for a metal's p."}, "notes": ["Our DFT code projects the states on free atoms' orbitals, made orthogonal by Löwdin's method, and our own script averages over energy, so counts and shares are approximate.", "A shell's centre is the mean energy of the middle 80% of its filled states, over all its element's atoms, and its marks are the means around their 10% and 90% points. Its count includes its share of the bonds, so a formally empty shell has one too.", "What a shell has below the lowest energy that is counted, as in the 2s bands of N, O and F, is left out, so its count can be short.", "In our tests against measurement (in arXiv:1505.05245 and arXiv:2007.11150), r²SCAN put the d states of Zn and Cd 1.6 to 3.2 eV too high.", "Energies are from the valence-band top, and states are counted down to −12 eV, or −17 for Cd 4d. A shell may have gaps between its marks, so its centre is a mean and needn't be a level. Weight in a distant band can pull a mark far out, and the centre too.", "The shares of the highest filled and the lowest empty state are means over any states that are degenerate with them. Those within 0.3 eV can differ, since a flatter band nearby can outweigh that state.", "The remaining notes are on the crystal's structure and ground state.", "The gap in r²SCAN+rVV10 is typically 20 to 30% too narrow, by our tests."], "caution": "Some of these results are doubtful; see the notes after them.", "values": {"filled_shells": {"Cd 4d": {"electrons_per_atom": 10.0, "centre_eV": -5.9, "lower_mark_eV": -7.0, "upper_mark_eV": -4.1}, "C 2p": {"electrons_per_atom": 2.5, "centre_eV": -4.66, "lower_mark_eV": -9.5, "upper_mark_eV": -0.3}, "O 2p": {"electrons_per_atom": 5.0, "centre_eV": -2.87, "lower_mark_eV": -7.0, "upper_mark_eV": -0.3}, "N 2p": {"electrons_per_atom": 3.6, "centre_eV": -3.7, "lower_mark_eV": -9.3, "upper_mark_eV": -0.6}, "H 1s": {"electrons_per_atom": 0.5, "centre_eV": -6.25, "lower_mark_eV": -9.4, "upper_mark_eV": -3.8}, "S 3p": {"electrons_per_atom": 1.2, "centre_eV": -5.9, "lower_mark_eV": -7.2, "upper_mark_eV": -3.3}}, "shares_within_0.3_eV_of_the_valence_band_top_percent": {"O 2p": 69, "N 2p": 14, "C 2p": 10, "Cd 4d": 4, "the rest": 2}, "shares_within_0.3_eV_of_the_conduction_band_bottom_percent": {"H 1s": 8, "N 2p": 6, "C 2p": 4, "O 2p": 3, "the rest": 79}, "shares_of_the_highest_filled_state_percent": {"O 2p": 63, "N 2p": 19, "Cd 4d": 7, "C 2p": 5, "the rest": 5}, "shares_of_the_lowest_empty_state_percent": {"H 1s": 9, "N 2p": 4, "C 2p": 3, "O 2p": 3, "the rest": 81}}, "structure": {"cell": {"a": 9.725, "b": 6.344, "c": 12.956, "beta": 110.2}, "sites": [["Cd", "2a", 0, 0, 0], ["Cd", "4e", 0.3541, 0.2513, 0.6986], ["C", "4e", 0.1705, 0.2023, 0.8523], ["C", "4e", 0.3892, 0.2475, 0.9587], ["O", "4e", 0.0791, 0.693, 0.9371], ["O", "4e", 0.1615, 0.5597, 0.6758], ["O", "4e", 0.2505, 0.5891, 0.1572], ["O", "4e", 0.284, 0.7315, 0.339], ["O", "4e", 0.4189, 0.6196, 0.7298], ["N", "4e", 0.1686, 0.1826, 0.953], ["N", "4e", 0.3058, 0.2435, 0.8519], ["N", "4e", 0.31, 0.2113, 0.0219], ["H", "4e", 0.0749, 0.1841, 0.7793], ["H", "4e", 0.1327, 0.6202, 1.0055], ["H", "4e", 0.1513, 0.7169, 0.9008], ["H", "4e", 0.5062, 0.2257, 0.4909], ["S", "4e", 0.2766, 0.7198, 0.7272]], "relaxed_in": "r²SCAN+rVV10", "starting_structure": "a measured one from the Crystallography Open Database"}, "ground_state": {"method": "r²SCAN+rVV10", "program": "our DFT code", "energy_above_hull_meV_per_atom": 163, "magnetic_order": "none"}, "notes_on_the_results": {"notes": ["The rest of the states lies in shells that aren't named, such as most elements' outer s, or in no orbital, as between the atoms. At the conduction-band bottom it is so large that the named shells are a poor description. Most metals' empty p shells aren't projected on, so their neighbours' counts and shares take in part of that weight."]}, "run_times": {"this_property": ["Our DFT code, r²SCAN+rVV10 single point with density of states (66 atoms, 36 k-points, 270-point k-mesh for the density of states): 4.7 min on 16 vCPUs (AMD EPYC)."]}}